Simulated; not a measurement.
{"formula": "C14H14N4O3", "space_group": "P-1", "property": "spin–orbit splittings at the band edges", "method": {"name": "r²SCAN with spin–orbit coupling", "program": "dft", "known_error": "In our tests on 11 semiconductors with no atom heavier than tellurium, r²SCAN's split-off energies were typically 5% under the measured ones (in Carrier and Wei, arXiv:cond-mat/0403409), while its gaps are usually too narrow, and its spin splittings have had only one test against measurement (Sakano et al., arXiv:1205.3005)."}, "notes": ["The bands, and so the gap, were made self-consistent with spin–orbit coupling, with no atom moved.", "The crystal has an inversion, which with time reversal keeps every level twofold, so no band's spins are split.", "Coordinates of k are in the reciprocal axes of the conventional cell."], "caution": "The crystal's structure or ground state is in some doubt; see the notes after the results.", "structure": {"cell": {"a": 6.586, "b": 7.177, "c": 13.981, "alpha": 99.23, "beta": 101.98, "gamma": 91.65}, "sites": [["C", "2i", 0.0307, 0.1504, 0.2374], ["C", "2i", 0.0524, 0.6708, 0.3183], ["C", "2i", 0.0655, 0.6372, 0.2196], ["C", "2i", 0.0665, 0.1725, 0.3417], ["C", "2i", 0.1829, 0.0772, 0.1893], ["C", "2i", 0.2002, 0.8253, 0.915], ["C", "2i", 0.2211, 0.6299, 0.3887], ["C", "2i", 0.2371, 0.5632, 0.1869], ["C", "2i", 0.2542, 0.1251, 0.3957], ["C", "2i", 0.3698, 0.0283, 0.2439], ["C", "2i", 0.3961, 0.5563, 0.3578], ["C", "2i", 0.403, 0.5232, 0.258], ["C", "2i", 0.4089, 0.751, 0.9507], ["C", "2i", 0.4052, 0.0526, 0.3466], ["H", "2i", 0.0841, 0.2708, 0.6602], ["H", "2i", 0.0782, 0.7527, 0.9404], ["H", "2i", 0.1567, 0.0587, 0.1093], ["H", "2i", 0.201, 0.9778, 0.9413], ["H", "2i", 0.2234, 0.7182, 0.6567], ["H", "2i", 0.2381, 0.5383, 0.1086], ["H", "2i", 0.2802, 0.1465, 0.4758], ["H", "2i", 0.4064, 0.5978, 0.9288], ["H", "2i", 0.4523, 0.7825, 0.0316], ["H", "2i", 0.4872, 0.9704, 0.2058], ["H", "2i", 0.4498, 0.9857, 0.6109], ["H", "2i", 0.5296, 0.816, 0.9216], ["H", "2i", 0.4612, 0.5348, 0.7649], ["H", "2i", 0.5242, 0.5225, 0.4136], ["O", "2i", 0.0977, 0.3397, 0.9409], ["O", "2i", 0.1546, 0.7937, 0.8082], ["O", "2i", 0.2587, 0.2477, 0.8233], ["N", "2i", 0.0743, 0.7306, 0.517], ["N", "2i", 0.0906, 0.7542, 0.6137], ["N", "2i", 0.1085, 0.3138, 0.853], ["N", "2i", 0.2311, 0.6561, 0.491]], "relaxed_in": "r²SCAN+rVV10", "starting_structure": "a measured one from the Crystallography Open Database"}, "values": {"r²SCAN_gap_without_the_coupling_eV": 1.47, "r²SCAN_gap_with_the_coupling_eV": 1.47, "valence_top_at": "zone-boundary point k = (0, 0, 0.5)", "conduction_bottom_at": "near k = (0.42, 0, −0.67)", "valence_spin_splitting_meV": 0, "valence_spin_splitting_coefficient_α_eV_Å": 0, "conduction_spin_splitting_meV": 0, "conduction_spin_splitting_coefficient_α_eV_Å": 0}, "ground_state": {"method": "r²SCAN+rVV10", "program": "dft", "energy_above_hull_meV_per_atom": 351, "magnetic_order": "none"}, "notes_on_the_results": {"notes": ["Without the coupling, neither edge is a threefold level that lies clear of the other bands, so no split-off energy is given.", "The remaining notes are on the crystal's structure and ground state.", "Its volume ends 8% smaller than in the measured structure from which it began. The calculation leaves out thermal and zero-point expansion.", "In our tests on crystals of molecules, so narrow a gap in r²SCAN+rVV10 was typically 25 to 40% narrower than HSE06's, which may itself be too narrow."]}, "run_times": {"this_property": ["r²SCAN single point, 2 runs (70 atoms): 12 s (24 k-points) and 55 s (72 k-points) on 16 vCPUs (Intel Xeon).", "r²SCAN single point with band energies, 3 runs (70 atoms, 24 k-points): from 20 s (bands at 15 k-points) to 57 s (bands at 103 k-points) on 16 vCPUs (Intel Xeon), summing to 1.8 min.", "r²SCAN+SOC single point with band energies (70 atoms, 24 k-points, with a search for the band edges over many further k-points): 52 s on 16 vCPUs (Intel Xeon).", "Together these used 60 vCPU-minutes."]}}